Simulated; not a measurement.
{"material": "Pnma Ni₂Ge(001) on P6/mmm YGa₂(0001)", "family": "joints between two conductors", "design": {"substrate": "YGa2", "film": "Ni2Ge", "fit": 1}, "method": "One abrupt interface between two stoichiometric slabs in vacuum, at 0 K, with the film strained to the substrate. Indices are on the axes of each space group's standard setting. Each crystal was relaxed beforehand in r²SCAN+rVV10 in VASP. The learned potential PET-MAD ranked its faces and endings, and with D3 chose the arrangement, and but for magnetic metals and some other magnets set the film's thinning and inner displacements and each slab's far face, which DFT holds as they are. r²SCAN+rVV10 in our DFT code (PAW, 480 eV, dipole correction) relaxed up to 6 Å on each side of the interface, and the same atoms of each slab alone, for up to three pairs of endings. The values are those of the pair with the highest work of separation less the cost of its two cuts, which is the potential's less what the bare slabs gain in DFT.", "check_against_measurements": {"summary": "The works were compared with published values for 30 pairs. The 6 pairs of solid elements, whose values rest on estimated surface energies, were 0.27 J/m² off (root mean square), but the 24 of a metal on a carbide, nitride or boride, mostly measured as liquid drops and then raised by 28% (the median by which the solid metals' calculated surface energies exceed their liquids' measured surface tensions), were 1.3 J/m² too high on average, and their differences hardly beat predicting none (1.15 against 1.26 J/m²). The work functions of 41 faces, nearly all of elements, were 0.31 eV off, and 0.11 eV too low on average. Works between other compounds, and the distance, are unchecked. About a fifth of the library was added after this comparison: most of its magnets, ordered alloys and semimetals, every crystal of over 24 atoms, and those with Pr, Nd or a noble gas.", "properties": {"work of separation": {"bar": "missed, with an error in a change of 1.18 J/m², against a bar of 0.45 and 1.44 for predicting no change", "least_change_taken_as_resolved": "1.45 J/m²"}, "contact potential": {"bar": "missed, with an error in a change of 0.41 eV, against a bar of 0.30 and 0.82 for predicting no change", "least_change_taken_as_resolved": "0.45 eV"}}}, "warnings": ["Nothing tests how far the two crystals would react in time, or whether this interface could be grown. Other faces, endings or oxygen contents can give very different values."], "caution": "Some of these results are doubtful; see the notes after them.", "substrate": {"formula": "YGa2", "space_group": "P6/mmm", "lattice_lengths_A": [4.164, 4.164, 4.111], "face": "(0001)", "cells_in_the_ending": 1, "outer_planes_before_relaxing": "Y, Ga₂ at 2.1 Å", "on_the_relaxed_bare_face": "each element's outermost atom lies at a depth of 0.0 Å for Y and 1.8 Å for Ga", "bare_work_function_eV": 3.71}, "film": {"formula": "Ni2Ge", "space_group": "Pnma", "lattice_lengths_A": [5.055, 3.787, 7.165], "face": "(001)", "cells_in_the_ending": 1, "outer_planes_before_relaxing": "Ni, Ni at 0.6 Å, Ge at 1.3 Å, Ni at 1.7 Å", "on_the_relaxed_bare_face": "each element's outermost atom lies at a depth of 0.0 Å for Ni and 0.6 Å for Ge", "note": "The lattice lengths are the unstrained crystal's, and the bare levels the strained film's.", "bare_work_function_eV": 4.69}, "fit": "4 cells of Ni₂Ge(001) on 5 of YGa₂(0001), with [010] along [1-100], in 75.1 Å² and 141 atoms; the film is strained by +2.9% and −4.8% in the plane and +1.6% along its normal", "values": {"work_of_separation_J_per_m2": 3.59, "shortest_distance_across_A": 2.69, "contact_potential_eV": 0.98}, "standard_errors": {"work_of_separation_J_per_m2": 0.09, "contact_potential_eV": 0.05, "shortest_distance_across_A": 0.03}, "definitions": {"work_of_separation_J_per_m2": "The energy to part the interface into two relaxed slabs, with the film still strained.", "shortest_distance_across_A": "The shortest distance between an atom of the substrate and one of the film.", "contact_potential_eV": "The film's work function less the substrate's, on the bare faces that join.", "standard_errors": "Rough allowances for tied endings, a field in a slab, charge in r²SCAN's bands or a semimetal's gap on the k-mesh. They aren't statistical, and leave out the method's own error."}, "search": ["the learned potential PET-MAD, with D3's dispersion, relaxed 48 placings of 6 pairs of endings, and has a work of separation of 3.73 J/m² for this one", "YGa₂ ends, before relaxing and in one cell of its face, in Y, Ga₂ at 2.1 Å", "Ni₂Ge ends, before relaxing and in one cell of its face, in Ni, Ni at 0.6 Å, Ge at 1.3 Å, Ni at 1.7 Å"], "other_endings": ["in the same DFT with Ni₂Ge ending in Ni, Ge at 0.4 Å, Ni at 1.1 Å, Ni at 1.7 Å, which ranks 0.07 J/m² behind: contact potential +0.89 eV and work of separation 3.40 J/m², with a bare work function of 4.59 eV for Ni₂Ge and Ni–Y nearest across (its joined cell's furthest atom, of Ni, moved 0.57 Å)", "in the same DFT with Ni₂Ge ending in Ge, Ni at 0.4 Å, Ni at 1.2 Å, Ge at 1.6 Å, which ranks 0.33 J/m² behind: contact potential +1.22 eV and work of separation 3.26 J/m², with a bare work function of 4.93 eV for Ni₂Ge and Ge–Y nearest across (its joined cell's furthest atom, of Ge, moved 0.33 Å)", "another pair of endings ties with the first, in this ranking or in the potential's alone, so its values could have come first"], "bonding": "shortest distance across 2.69 Å (Ni–Y, the film's atom first); contacts within 1.17 times their covalent radii and 0.7 Å of both atoms' shortest: Ni–Y 30.6 per nm² at 2.69–3.14 Å, Ge–Y 8.0 per nm² at 2.89–3.33 Å", "structure": {"cell_A": [[0.0, 7.212, 0.0], [-10.41, -3.606, 0.0], [0.0, 0.0, 38.4]], "symbols": "Ga Ga Y Ga Ga Y Ga Ga Y Ga Ga Y Ga Ga Y Ga Ga Y Ga Ga Y Ga Ga Y Ga Ga Y Ga Ga Y Ga Ga Y Ga Ga Y Ga Ga Y Ga Ga Y Ga Ga Y Ge Ni Ni Ge Ni Ni Ge Ni Ni Ge Ni Ni Ge Ni Ni Ge Ni Ni Ge Ni Ni Ge Ni Ni Ge Ni Ni Ge Ni Ni Ge Ni Ni Ge Ni Ni Ge Ni Ni Ge Ni Ni Ge Ni Ni Ge Ni Ni Ge Ni Ni Ge Ni Ni Ge Ni Ni Ge Ni Ni Ge Ni Ni Ge Ni Ni Ge Ni Ni Ge Ni Ni Ge Ni Ni Ge Ni Ni Ge Ni Ni Ge Ni Ni Ge Ni Ni Ge Ni Ni Ge Ni Ni Ge Ni Ni", "substrate_atoms": 45, "positions_from_the_learned_potential_A": [[-8.33, 2.4, 6.56], [-6.25, 1.2, 6.55], [-8.33, -0.0, 8.37], [-8.33, 2.4, 10.42], [-6.25, 1.2, 10.41], [-8.35, 0.0, 12.43], [-8.36, 2.39, 14.54], [-6.24, 1.22, 14.29], [-8.02, -0.01, 16.6], [-4.17, 2.4, 6.56], [-2.09, 1.2, 6.55], [-4.16, -0.0, 8.37], [-4.16, 2.4, 10.42], [-2.08, 1.2, 10.41], [-4.14, 0.01, 12.42], [-4.16, 2.43, 14.61], [-2.08, 1.21, 14.35], [-4.27, 0.01, 16.51], [-6.25, -1.21, 6.56], [-4.17, 4.8, 6.55], [-6.25, 3.6, 8.37], [-6.25, -1.2, 10.42], [-4.16, 4.81, 10.41], [-6.24, 3.61, 12.42], [-6.23, -1.22, 14.46], [-4.14, 4.8, 14.29], [-6.48, 3.61, 16.54], [-0.0, 2.4, 6.56], [-8.33, -2.41, 6.55], [-0.0, 7.21, 8.37], [-0.0, 2.4, 10.42], [-8.33, -2.4, 10.41], [-0.01, -0.0, 12.44], [-10.39, -1.2, 14.64], [-8.34, -2.4, 14.31], [-0.01, 0.01, 16.66], [-2.09, 6.01, 6.56], [-0.0, 4.8, 6.55], [-2.08, 3.6, 8.37], [-2.08, 6.01, 10.42], [-0.0, 4.81, 10.41], [-2.06, 3.6, 12.44], [-2.08, 6.01, 14.65], [-0.02, 4.8, 14.35], [-1.97, 3.6, 16.67], [-7.88, 0.0, 31.85], [-5.34, 0.0, 31.44], [-6.96, 1.8, 30.61], [-4.55, 1.8, 30.3], [-8.46, 0.0, 29.44], [-5.87, 0.0, 28.93], [-7.25, 1.8, 28.24], [-4.4, 1.8, 27.9], [-7.97, 0.0, 26.93], [-5.09, -0.0, 26.58], [-6.47, 1.81, 25.91], [-3.87, 1.81, 25.27], [-7.69, -0.0, 24.6], [-5.36, 0.01, 24.24], [-7.06, 1.82, 23.26], [-4.67, 1.79, 22.92], [-8.37, 0.0, 22.21], [-5.81, 0.0, 21.62], [-7.14, 1.83, 20.79], [-4.43, 2.19, 20.54], [-7.7, 0.01, 19.51], [-4.46, 0.0, 19.6], [-5.96, 1.41, 18.48], [-3.21, 1.63, 18.37], [-2.68, 0.0, 31.85], [-0.14, 0.0, 31.44], [-1.76, 1.8, 30.61], [-9.76, -1.8, 30.3], [-3.26, 0.0, 29.44], [-0.67, 0.0, 28.93], [-2.04, 1.8, 28.24], [-9.61, -1.8, 27.9], [-2.77, 0.0, 26.93], [-10.29, 3.6, 26.58], [-1.27, 1.81, 25.91], [-9.07, -1.8, 25.27], [-2.48, -0.0, 24.6], [-0.16, 0.01, 24.24], [-1.77, 1.78, 23.33], [-9.78, -1.81, 22.96], [-3.27, 0.0, 22.08], [-0.59, 0.0, 21.74], [-2.03, 1.84, 20.98], [-9.53, -1.52, 20.64], [-2.04, -0.0, 19.62], [-9.89, 3.61, 19.62], [-0.79, 1.76, 18.69], [-8.39, -2.2, 18.47], [-7.88, 3.61, 31.85], [-5.34, 3.61, 31.44], [-6.96, -1.8, 30.61], [-4.55, 5.41, 30.3], [-8.46, 3.61, 29.44], [-5.87, 3.61, 28.93], [-7.25, -1.8, 28.24], [-4.4, 5.41, 27.9], [-7.97, 3.61, 26.93], [-5.09, 3.6, 26.58], [-6.47, -1.8, 25.91], [-3.87, 5.42, 25.27], [-7.69, 3.6, 24.6], [-5.36, 3.61, 24.24], [-7.07, -1.82, 23.27], [-4.67, 5.43, 22.92], [-8.45, 3.61, 21.93], [-5.94, 3.61, 21.88], [-7.14, -1.83, 20.79], [-4.42, 5.03, 20.54], [-6.57, 3.61, 19.41], [-4.42, 3.61, 18.55], [-5.96, -1.4, 18.47], [-3.21, 5.58, 18.36], [-2.68, 3.61, 31.85], [-0.14, 3.61, 31.44], [-1.76, 5.41, 30.61], [-9.76, 1.8, 30.3], [-3.26, 3.61, 29.44], [-0.67, 3.61, 28.93], [-2.04, 5.41, 28.24], [-9.61, 1.8, 27.9], [-2.77, 3.61, 26.93], [-10.29, -0.0, 26.58], [-1.27, 5.42, 25.91], [-9.07, 1.81, 25.27], [-2.48, 3.6, 24.6], [-0.16, 3.61, 24.24], [-1.77, 5.43, 23.33], [-9.78, 1.82, 22.95], [-3.25, 3.61, 22.3], [-0.69, 3.61, 21.82], [-2.02, 5.37, 20.98], [-9.53, 1.53, 20.64], [-2.22, 3.61, 19.56], [-9.91, 0.0, 18.81], [-0.78, 5.45, 18.67], [-8.4, 2.21, 18.45]], "relaxed_positions_A": [[-8.33, 2.4, 6.56], [-6.25, 1.2, 6.55], [-8.33, -0.0, 8.37], [-8.33, 2.4, 10.42], [-6.25, 1.2, 10.41], [-8.34, -0.0, 12.43], [-8.36, 2.39, 14.57], [-6.24, 1.22, 14.35], [-8.04, -0.01, 16.64], [-4.17, 2.4, 6.56], [-2.09, 1.2, 6.55], [-4.16, -0.0, 8.37], [-4.16, 2.4, 10.42], [-2.08, 1.2, 10.41], [-4.15, 0.0, 12.43], [-4.16, 2.42, 14.59], [-2.08, 1.21, 14.39], [-4.25, 0.01, 16.54], [-6.25, -1.21, 6.56], [-4.17, 4.8, 6.55], [-6.25, 3.6, 8.37], [-6.25, -1.2, 10.42], [-4.16, 4.81, 10.41], [-6.25, 3.61, 12.43], [-6.24, -1.21, 14.48], [-4.16, 4.8, 14.37], [-6.46, 3.61, 16.57], [-0.0, 2.4, 6.56], [-8.33, -2.41, 6.55], [-0.0, 7.21, 8.37], [-0.0, 2.4, 10.42], [-8.33, -2.4, 10.41], [-0.01, 0.0, 12.44], [-10.4, -1.19, 14.63], [-8.35, -2.4, 14.39], [-0.05, 0.02, 16.67], [-2.09, 6.01, 6.56], [-0.0, 4.8, 6.55], [-2.08, 3.6, 8.37], [-2.08, 6.01, 10.42], [-0.0, 4.81, 10.41], [-2.08, 3.59, 12.44], [-2.08, 6.01, 14.63], [-0.01, 4.8, 14.37], [-1.98, 3.61, 16.7], [-7.82, -0.0, 31.89], [-5.28, -0.0, 31.48], [-6.9, 1.8, 30.65], [-4.49, 1.8, 30.34], [-8.4, -0.0, 29.48], [-5.82, 0.0, 28.97], [-7.19, 1.8, 28.28], [-4.34, 1.8, 27.94], [-7.91, 0.0, 26.96], [-5.03, -0.0, 26.62], [-6.41, 1.81, 25.95], [-3.81, 1.81, 25.31], [-7.63, -0.0, 24.64], [-5.3, 0.01, 24.28], [-7.01, 1.81, 23.31], [-4.63, 1.79, 22.96], [-8.38, 0.0, 22.28], [-5.81, 0.0, 21.61], [-7.15, 1.85, 20.85], [-4.39, 2.16, 20.61], [-7.68, 0.0, 19.57], [-4.48, 0.0, 19.6], [-5.98, 1.44, 18.52], [-3.23, 1.66, 18.41], [-2.62, -0.0, 31.89], [-0.08, -0.0, 31.48], [-1.7, 1.8, 30.65], [-9.7, -1.8, 30.34], [-3.2, -0.0, 29.48], [-0.61, 0.0, 28.97], [-1.98, 1.8, 28.28], [-9.55, -1.81, 27.94], [-2.71, 0.0, 26.96], [-10.23, 3.6, 26.62], [-1.21, 1.81, 25.95], [-9.01, -1.8, 25.31], [-2.43, -0.0, 24.64], [-0.1, 0.01, 24.28], [-1.76, 1.76, 23.35], [-9.78, -1.8, 23.0], [-3.26, 0.0, 22.07], [-0.59, 0.0, 21.71], [-2.0, 1.85, 21.0], [-9.54, -1.57, 20.69], [-2.06, 0.0, 19.6], [-9.91, 3.61, 19.59], [-0.79, 1.78, 18.7], [-8.42, -2.18, 18.49], [-7.82, 3.61, 31.89], [-5.28, 3.61, 31.48], [-6.9, -1.8, 30.65], [-4.49, 5.41, 30.34], [-8.4, 3.61, 29.48], [-5.82, 3.61, 28.97], [-7.19, -1.8, 28.28], [-4.34, 5.41, 27.94], [-7.91, 3.61, 26.96], [-5.03, 3.6, 26.62], [-6.41, -1.8, 25.95], [-3.81, 5.42, 25.31], [-7.63, 3.6, 24.64], [-5.3, 3.61, 24.28], [-7.01, -1.81, 23.31], [-4.63, 5.43, 22.96], [-8.45, 3.61, 22.12], [-5.92, 3.61, 21.88], [-7.15, -1.84, 20.84], [-4.39, 5.06, 20.61], [-6.65, 3.61, 19.42], [-4.46, 3.61, 18.65], [-5.97, -1.43, 18.52], [-3.23, 5.55, 18.4], [-2.62, 3.61, 31.89], [-0.08, 3.61, 31.48], [-1.7, 5.41, 30.65], [-9.7, 1.8, 30.34], [-3.2, 3.61, 29.48], [-0.61, 3.61, 28.97], [-1.98, 5.41, 28.28], [-9.55, 1.8, 27.94], [-2.71, 3.61, 26.96], [-10.23, -0.0, 26.62], [-1.21, 5.42, 25.95], [-9.01, 1.81, 25.31], [-2.43, 3.6, 24.64], [-0.1, 3.61, 24.28], [-1.76, 5.45, 23.35], [-9.78, 1.81, 23.0], [-3.23, 3.61, 22.39], [-0.67, 3.61, 21.84], [-2.0, 5.37, 21.0], [-9.53, 1.57, 20.69], [-2.23, 3.61, 19.58], [-9.9, 0.0, 18.9], [-0.79, 5.43, 18.7], [-8.42, 2.19, 18.47]], "largest_force_eV_per_A": 0.062}, "notes_on_the_results": {"warnings": ["The joined cell has rearranged, moving an atom of Ni in Ni₂Ge by 1.3 Å, and another search could end elsewhere."]}, "run_times": ["structure search with the learned potential PET-MAD and D3 (141 atoms): 275 s on 16 vCPUs (Intel Xeon).", "r²SCAN+rVV10 relaxation of a slab in our DFT code, 6 runs (96 to 141 atoms): 185 to 1,405 s each on 16 vCPUs (AMD EPYC).", "r²SCAN+rVV10 single point of a slab in our DFT code, 3 runs (141 atoms): 286 to 431 s each on 60 vCPUs (AMD EPYC).", "r²SCAN+rVV10 relaxation of a slab in our DFT code (45 atoms): 151 s on 16 vCPUs (AMD EPYC).", "r²SCAN+rVV10 single point of a slab in our DFT code (45 atoms): 164 s on 16 vCPUs (AMD EPYC).", "r²SCAN+rVV10 single point of a slab in our DFT code, 3 runs (96 atoms): 262 to 394 s each on 16 vCPUs (AMD EPYC)."]}